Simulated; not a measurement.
{"formula": "Mg5Ag2Ga", "space_group": "Pbam", "property": "relaxed structure and formation energy", "method": {"name": "r²SCAN", "program": "dft", "known_error": "On alloys and other crystals with few anions or none in our tests, it missed measured formation enthalpies by 0.05 eV per atom and volumes by 1.5% on average. Its competing phases and elements may have used any of our builds. Put on one zero, their energies agreed within 0.13 meV per atom in nine of ten, but about one magnetic run in fifty ended in another state."}, "notes": ["A learned potential took the relaxation's first steps, and DFT finished it. No distortion of lower symmetry was looked for, except any that an order of spins or orbitals brings, so the crystal may be unstable against one.", "The hull is built from a list of measured and predicted phases of these elements, in the same method. Most of those were relaxed by a learned potential and then loosely by DFT, which in a few left the potential's cell as it was.", "In our tests the cohesive energies of 22 transition metals missed by 0.4 eV per atom on average, and a compound carries its elements' errors in proportion.", "The states at the Fermi level are averaged over about 0.1 eV.", "A label such as Mg1 counts that element's sites, in the structure's order.", "The formation energy is relative to hcp Mg, fcc Ag and α-Ga.", "Our list of phases has no other structure of this formula, so none was compared."], "values": {"formation_energy_eV_per_atom": -0.142, "energy_above_hull_meV_per_atom": 29, "cohesive_energy_eV_per_atom": 2.28, "band_gap_eV": 0.0, "states_at_fermi_level_per_eV_per_atom": 0.28, "unenhanced_sommerfeld_coefficient_mJ_per_K2_per_mol_of_atoms": 0.65, "density_g_per_cm3": 4.42, "volume_Å3_per_atom": 19.11, "magnetic_order": "none", "dimensions_of_bonding": 3, "is_polar": false, "nearest_neighbours_Å": {"Mg–Ga": 2.77, "Mg–Ag": 2.84}, "neighbours": {"Mg1": "4 Ag at 2.86 Å, 2 Ga at 2.96 Å and 6 Mg (2 at 3.09 and 4 at 3.28 Å)", "Mg2": "1 Ga at 2.77 Å, 4 Ag (2 at 2.91 and 2 at 3.13 Å) and 7 Mg at 2.98 to 3.16 Å", "Mg3": "2 Ga at 2.78 Å, 4 Ag at 2.84 to 3.10 Å and 7 Mg at 3.14 to 3.28 Å", "Ag": "10 Mg at 2.84 to 3.13 Å", "Ga": "8 Mg (2 at 2.77, 4 at 2.78 and 2 at 2.96 Å) [cube]"}, "shortest_distances_of_other_pairs_Å": {"Ag–Ga": 3.46, "Ag–Ag": 3.47}, "lowest_mixture_of_other_formulas": [{"formula": "Mg5Ga2", "space_group": "Ibam", "share_of_atoms": 0.438, "formation_energy_eV_per_atom": -0.142, "structure_is_from": "the Materials Project"}, {"formula": "MgAg", "space_group": "Pm-3m", "share_of_atoms": 0.375, "formation_energy_eV_per_atom": -0.211, "structure_is_from": "the Materials Project"}, {"formula": "Mg2Ag", "space_group": "Fd-3m", "share_of_atoms": 0.188, "formation_energy_eV_per_atom": -0.16, "structure_is_from": "Alexandria"}], "energy_above_that_mixture_meV_per_atom": 29}, "structure": {"cell": {"a": 5.919, "b": 11.357, "c": 4.548}, "sites": [["Mg", "2a", 0, 0, 0], ["Mg", "4g", 0.121, 0.2648, 0], ["Mg", "4h", 0.1638, 0.6113, 0.5], ["Ag", "4h", 0.141, 0.866, 0.5], ["Ga", "2c", 0, 0.5, 0]], "relaxed_in": "r²SCAN", "before_relaxation": {"source": "a calculated one from the Alexandria database", "space_group": "Pbam", "cell": {"a": 5.937, "b": 11.501, "c": 4.576}, "sites": [["Mg", "2a", 0, 0, 0], ["Mg", "4g", 0.1149, 0.2635, 0], ["Mg", "4h", 0.1674, 0.6098, 0.5], ["Ag", "4h", 0.147, 0.863, 0.5], ["Ga", "2c", 0, 0.5, 0]]}}, "notes_on_the_results": {"notes": ["The relaxed crystal is itself among the listed phases, one from Alexandria.", "No moments survive from a start with parallel spins."]}, "run_times": {"relaxation_and_ground_state": ["The learned potential PET-MAD, first guess at the structure, which DFT may not use (16 atoms): 19 s on 4 vCPUs (AMD EPYC).", "r²SCAN single point, 2 runs (16 atoms): 16 s (96 k-points, light settings) and 24 s (36 k-points, spin-polarised) on 4 vCPUs (AMD EPYC).", "r²SCAN single point, 2 runs (16 atoms): 11 s (96 k-points, spin-polarised, light settings) and 14 s (288 k-points) on 16 vCPUs (AMD EPYC).", "r²SCAN relaxation, 2 runs (16 atoms): 16 s (140 k-points, 6 steps) and 20 s (288 k-points, 5 steps) on 16 vCPUs (AMD EPYC).", "r²SCAN single point with band energies (16 atoms, 168 k-points, bands at 130 k-points): 18 s on 16 vCPUs (AMD EPYC).", "Together these used 25 vCPU-minutes."]}}